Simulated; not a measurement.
{"formula": "RhTiRuSe4", "space_group": "Cm", "property": "Bader charges", "method": {"name": "r²SCAN, with Bader's analysis of the density", "program": "our DFT code", "known_error": "In our tests on over 100 crystals, our DFT code's and VASP's mean charges of an element differed by 0.01 e in the median, and by about 0.3 e at most, in perchlorates, where our DFT code's match a calculation with all the electrons."}, "notes": ["Sites are numbered by element in the order of the structure's list, and are given only where an element's atoms differ by 0.05 e or more.", "A Bader charge is not an oxidation state: in a salt it's usually smaller, and in an alloy it also counts how the atoms share the space.", "Our own script averages the atoms' charges, and gives any maximum of the density on a bond between two like atoms of a non-metal or metalloid to those atoms.", "Electrons between the atoms, as in an electride, count as an atom's unless the density has a maximum there."], "caution": "The crystal's structure or ground state is in some doubt; see the notes after the results.", "values": {"mean_charges_e": {"Rh": 0.22, "Ti": 1.6, "Ru": 0.38, "Se": -0.55}, "charges_of_unlike_sites_e": {"Se1": -0.56, "Se2": -0.56, "Se3": -0.41, "Se4": -0.67}, "mean_basin_volumes_Å3": {"Rh": 15.8, "Ti": 9.8, "Ru": 15.4, "Se": 22.1}}, "structure": {"cell": {"a": 12.771, "b": 3.643, "c": 6.2, "beta": 116.24}, "sites": [["Rh", "2a", 0, 0, 0], ["Ti", "2a", 0.4778, 0, 0.3819], ["Ru", "2a", 0.7207, 0, 0.6901], ["Se", "2a", 0.0993, 0, 0.7175], ["Se", "2a", 0.3708, 0, 0.6807], ["Se", "2a", 0.6302, 0, 0.2445], ["Se", "2a", 0.8431, 0, 0.1349]], "relaxed_in": "r²SCAN", "starting_structure": "a calculated one from the Open Quantum Materials Database"}, "ground_state": {"method": "r²SCAN", "program": "our DFT code", "energy_above_hull_meV_per_atom": 61, "magnetic_order": "ferromagnetic", "kind_of_order_is_decided_in_this_method": false}, "notes_on_the_results": {"notes": ["The remaining notes are on the crystal's structure and ground state.", "The magnetic order is undecided, since the lowest states are too close to rank with confidence. DFT often gives a metal weak moments that the real one lacks, so this one's may not be real."]}, "run_times": {"this_property": ["Our DFT code, r²SCAN single point with Bader charges (7 atoms, 768 k-points, spin-polarised): 1.7 min on 16 vCPUs (AMD EPYC)."]}}